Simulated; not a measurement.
{"material": "amorphous La₀.₇Be₀.₃O₁.₃₅ on SiGe", "family": "amorphous insulators on silicon, germanium and other cubic channels", "design": {"channel": "SiGe", "host": "La", "guest": "Be", "share": 0.3, "nitrogen": 0}, "what": "one cell of amorphous La₀.₇Be₀.₃O₁.₃₅", "formula": "Be13La30O58", "method": "Quenched from the melt with the learned potential PET-MAD, which also gave the vibrations, and relaxed with its cell in r²SCAN (our DFT code). The gap with vibrations is from one snapshot, so its difference from the gap at rest is noisy. A gap is at Γ. It passes over one filled level for every 20 anions, and up to as many empty ones that are spread over fewer than ten atoms. The optical permittivity is from r²SCAN in VASP.", "check_against_measurements": {"summary": "This method failed its check, against internal photoemission from one group on 12 channels and photoemission from seven groups on silicon. Between channels, a change in the insulator's conduction edge over the channel's valence edge was 0.68 eV off (root mean square), where 0.5 was allowed and predicting no change gives 0.70. A change of insulator was 0.69 eV off for electrons, against 0.64, and 0.87 for holes, against 0.92. Without silica, both were about twice as far off as predicting no change. Against internal photoemission, the conduction edges of insulators other than silica lay 0.5 eV too low on silicon, on average, and 0.5 eV too high on germanium. Barriers for holes were 0.7 eV too high on average, and Al₂O₃'s and HfO₂'s on silicon 0.9 to 2.3 eV too high. Nine of the alloy channels weren't compared, SiGe among them. The channel's gap, which the barrier for electrons subtracts, is unchecked, as are the density, the permittivity and the bonds.", "properties": {}}, "caveats": ["By our own rule, a cell is partly crystallised if its cations' strongest Bragg peak is over half a perfect crystal's. Glassy ones have 0.15 to 0.4 of it, and some lie between.", "The hybrid's gaps of these glasses can miss those of real films by about 2 eV either way. Silica's is 9.9 eV against a measured 8.9 (Afanas'ev and Stesmans, 2000)."], "quench_ps": 13.8, "partly_crystallised": false, "density_g_cm3": 5.707, "optical_permittivity_zz": 3.993, "gap_ev": {"r2scan": 4.24, "hse06": 5.272, "dielectric_dependent_pbe0": 6.013, "dielectric_dependent_pbe0_with_vibrations": 5.782}, "cations": {"Be": {"anions_around": 3.231, "median_bond_angstrom": 1.563}, "La": {"anions_around": 6.8, "median_bond_angstrom": 2.484}}, "largest_force_left_ev_angstrom": 0.052, "structure_from_learned_potential": {"lattice_angstrom": [[11.422, 0.0, 0.0], [0.0, 11.422, 0.0], [0.0, 0.0, 11.422]], "sites_fractional": [["O", 0.9876, 0.3269, 0.0406], ["O", 0.4728, 0.2341, 0.8052], ["La", 0.3705, 0.5539, 0.5102], ["O", 0.9815, 0.4425, 0.3887], ["La", 0.9425, 0.6748, 0.7709], ["La", 0.8514, 0.4351, 0.1959], ["O", 0.1041, 0.7921, 0.3202], ["La", 0.2792, 0.8232, 0.2246], ["O", 0.6448, 0.8631, 0.9655], ["O", 0.9028, 0.7826, 0.9727], ["Be", 0.6933, 0.172, 0.0418], ["O", 0.6589, 0.5099, 0.0985], ["La", 0.4793, 0.8497, 0.8415], ["La", 0.8089, 0.9607, 0.9054], ["O", 0.2922, 0.0522, 0.9125], ["Be", 0.547, 0.1325, 0.8644], ["Be", 0.7461, 0.7187, 0.3105], ["La", 0.0089, 0.1497, 0.1516], ["O", 0.7857, 0.8124, 0.7419], ["La", 0.9491, 0.807, 0.1858], ["O", 0.7297, 0.4747, 0.3445], ["La", 0.5176, 0.3147, 0.5773], ["La", 0.8221, 0.4101, 0.5126], ["Be", 0.5334, 0.6897, 0.3149], ["O", 0.2719, 0.6277, 0.1402], ["O", 0.5706, 0.0866, 0.2835], ["O", 0.8892, 0.0235, 0.5462], ["O", 0.3489, 0.0771, 0.1322], ["O", 0.7067, 0.2333, 0.505], ["O", 0.2931, 0.9763, 0.3737], ["La", 0.3735, 0.2486, 0.0103], ["O", 0.3561, 0.9197, 0.6711], ["O", 0.449, 0.6884, 0.6868], ["Be", 0.4249, 0.6002, 0.7979], ["O", 0.0378, 0.7979, 0.5767], ["O", 0.797, 0.5553, 0.8546], ["O", 0.4469, 0.4669, 0.7497], ["O", 0.872, 0.7196, 0.3604], ["O", 0.4924, 0.5586, 0.3074], ["O", 0.1287, 0.8544, 0.0707], ["La", 0.1381, 0.6528, 0.991], ["La", 0.9993, 0.1264, 0.699], ["Be", 0.628, 0.5453, 0.399], ["Be", 0.0924, 0.8967, 0.9454], ["O", 0.5194, 0.3929, 0.9608], ["O", 0.2108, 0.3984, 0.996], ["O", 0.6433, 0.6894, 0.3951], ["La", 0.1724, 0.4422, 0.206], ["O", 0.6587, 0.3762, 0.7516], ["La", 0.3236, 0.1182, 0.6868], ["La", 0.6904, 0.0802, 0.6343], ["O", 0.537, 0.6458, 0.8909], ["O", 0.052, 0.0286, 0.9251], ["O", 0.2188, 0.4953, 0.3909], ["O", 0.7301, 0.7764, 0.19], ["O", 0.8446, 0.6004, 0.6051], ["O", 0.3913, 0.385, 0.1745], ["O", 0.3984, 0.8758, 0.0322], ["La", 0.2304, 0.7598, 0.68], ["Be", 0.635, 0.3973, 0.0306], ["O", 0.4393, 0.3496, 0.3961], ["O", 0.3012, 0.618, 0.8605], ["O", 0.109, 0.8062, 0.8433], ["Be", 0.3353, 0.9945, 0.0265], ["O", 0.9746, 0.3136, 0.6341], ["O", 0.4632, 0.1142, 0.5345], ["La", 0.38, 0.1572, 0.3246], ["O", 0.479, 0.8025, 0.2743], ["Be", 0.1656, 0.0979, 0.894], ["La", 0.724, 0.679, 0.002], ["O", 0.9545, 0.999, 0.2816], ["La", 0.5744, 0.9443, 0.1411], ["O", 0.2973, 0.3271, 0.6032], ["O", 0.7737, 0.07, 0.0847], ["La", 0.0596, 0.6321, 0.4421], ["La", 0.816, 0.8142, 0.5374], ["O", 0.5929, 0.5023, 0.5273], ["O", 0.7306, 0.303, 0.0282], ["La", 0.454, 0.8956, 0.4832], ["O", 0.1512, 0.1178, 0.5592], ["La", 0.1295, 0.317, 0.4792], ["O", 0.1638, 0.2073, 0.8153], ["O", 0.8196, 0.1427, 0.7961], ["O", 0.0127, 0.5786, 0.1475], ["O", 0.5674, 0.1364, 0.9979], ["O", 0.6598, 0.9371, 0.4971], ["La", 0.8442, 0.3544, 0.8548], ["Be", 0.448, 0.4278, 0.2904], ["La", 0.7646, 0.1025, 0.3469], ["Be", 0.529, 0.3704, 0.8214], ["O", 0.8756, 0.2437, 0.264], ["Be", 0.0764, 0.3962, 0.9696], ["La", 0.2246, 0.4267, 0.7686], ["O", 0.5744, 0.0253, 0.7907], ["O", 0.3091, 0.7384, 0.4777], ["O", 0.1707, 0.5666, 0.6277], ["La", 0.4466, 0.5632, 0.065], ["La", 0.0861, 0.9611, 0.4406], ["O", 0.0388, 0.4833, 0.87], ["La", 0.646, 0.5857, 0.7072], ["O", 0.1594, 0.2403, 0.2782]]}, "structure_after_r2scan": {"lattice_angstrom": [[11.28, -0.068, -0.238], [-0.068, 11.358, -0.028], [-0.238, -0.028, 11.843]], "sites_fractional": [["O", 0.0136, 0.3282, 0.0575], ["O", 0.4703, 0.233, 0.8085], ["La", 0.3673, 0.5486, 0.5106], ["O", 0.9767, 0.4504, 0.3949], ["La", 0.9283, 0.7087, 0.7724], ["La", 0.8501, 0.4413, 0.2126], ["O", 0.1104, 0.793, 0.3124], ["La", 0.2791, 0.8284, 0.2133], ["O", 0.6458, 0.8651, 0.9671], ["O", 0.9022, 0.797, 0.9639], ["Be", 0.7025, 0.1791, 0.0454], ["O", 0.6576, 0.5157, 0.1029], ["La", 0.4747, 0.8515, 0.8478], ["La", 0.8054, 0.9789, 0.9057], ["O", 0.2911, 0.0522, 0.9145], ["Be", 0.5514, 0.1354, 0.8651], ["Be", 0.7487, 0.7173, 0.3031], ["La", 0.0018, 0.147, 0.1537], ["O", 0.8075, 0.8626, 0.7297], ["La", 0.9508, 0.8066, 0.1838], ["O", 0.721, 0.4617, 0.3523], ["La", 0.5224, 0.3107, 0.5756], ["La", 0.8248, 0.4225, 0.5204], ["Be", 0.5327, 0.6884, 0.3136], ["O", 0.2684, 0.6265, 0.1318], ["O", 0.5812, 0.0802, 0.2877], ["O", 0.8819, 0.0239, 0.5271], ["O", 0.3559, 0.0707, 0.1298], ["O", 0.714, 0.2355, 0.5205], ["O", 0.2917, 0.98, 0.367], ["La", 0.3801, 0.243, 0.0086], ["O", 0.3453, 0.9178, 0.6712], ["O", 0.4419, 0.687, 0.6966], ["Be", 0.4183, 0.5986, 0.8031], ["O", 0.0388, 0.7952, 0.5708], ["O", 0.7985, 0.5696, 0.856], ["O", 0.4419, 0.4659, 0.756], ["O", 0.8769, 0.7146, 0.3533], ["O", 0.4895, 0.5561, 0.3152], ["O", 0.1241, 0.8523, 0.0674], ["La", 0.1279, 0.6451, 0.9865], ["La", 0.9897, 0.1307, 0.6843], ["Be", 0.6224, 0.5418, 0.399], ["Be", 0.0798, 0.8918, 0.9454], ["O", 0.5231, 0.3913, 0.961], ["O", 0.2289, 0.395, 0.9924], ["O", 0.6506, 0.6858, 0.3849], ["La", 0.1779, 0.4338, 0.1976], ["O", 0.6549, 0.3802, 0.7589], ["La", 0.3205, 0.1177, 0.6874], ["La", 0.6836, 0.0654, 0.6355], ["O", 0.5322, 0.6468, 0.8971], ["O", 0.0468, 0.0246, 0.9203], ["O", 0.22, 0.4893, 0.3805], ["O", 0.7293, 0.7799, 0.1889], ["O", 0.8239, 0.6166, 0.6151], ["O", 0.3979, 0.3768, 0.1775], ["O", 0.3999, 0.873, 0.0298], ["La", 0.2256, 0.7519, 0.6848], ["Be", 0.6386, 0.4023, 0.0349], ["O", 0.4416, 0.3437, 0.3958], ["O", 0.2929, 0.6133, 0.8592], ["O", 0.1101, 0.8022, 0.8466], ["Be", 0.3355, 0.9913, 0.0238], ["O", 0.9874, 0.3171, 0.6191], ["O", 0.4704, 0.1091, 0.5462], ["La", 0.3846, 0.1567, 0.3149], ["O", 0.4771, 0.8011, 0.2728], ["Be", 0.1607, 0.0928, 0.8881], ["La", 0.7256, 0.6816, 0.0046], ["O", 0.9548, 0.9975, 0.2841], ["La", 0.5798, 0.9437, 0.143], ["O", 0.2991, 0.3233, 0.5989], ["O", 0.7891, 0.0809, 0.0841], ["La", 0.073, 0.6357, 0.4337], ["La", 0.8114, 0.807, 0.5245], ["O", 0.5906, 0.5078, 0.5287], ["O", 0.7393, 0.312, 0.0357], ["La", 0.4381, 0.8929, 0.4877], ["O", 0.1474, 0.1139, 0.5588], ["La", 0.1306, 0.3136, 0.4696], ["O", 0.1592, 0.2004, 0.8078], ["O", 0.8225, 0.1592, 0.7945], ["O", 0.9979, 0.5876, 0.1427], ["O", 0.5774, 0.1377, 0.9953], ["O", 0.6406, 0.9114, 0.5215], ["La", 0.8422, 0.3608, 0.864], ["Be", 0.45, 0.4243, 0.2935], ["La", 0.7756, 0.1136, 0.3612], ["Be", 0.5247, 0.3691, 0.8237], ["O", 0.8847, 0.2471, 0.2715], ["Be", 0.0923, 0.3817, 0.9688], ["La", 0.2166, 0.42, 0.7597], ["O", 0.5786, 0.0261, 0.7961], ["O", 0.297, 0.7326, 0.4842], ["O", 0.1764, 0.5572, 0.6179], ["La", 0.4389, 0.5563, 0.0574], ["La", 0.0882, 0.9576, 0.4389], ["O", 0.0409, 0.4614, 0.872], ["La", 0.6355, 0.5816, 0.7136], ["O", 0.1672, 0.2396, 0.2772]]}, "run_times": ["r²SCAN and HSE06 on the channel's crystal in our DFT code (8 atoms): 40 s on 16 vCPUs (AMD EPYC).", "melt, quench and vibrations of the glass with PET-MAD, 6 runs (101 atoms): 2,463 to 2,629 s each on 4 vCPUs (AMD EPYC).", "r²SCAN relaxation of the glass in our DFT code, 6 runs (101 atoms): 337 to 591 s each on 16 vCPUs (AMD EPYC, Intel Xeon).", "levels of the glass in our DFT code, once with HSE06 and twice with dielectric-dependent PBE0, 6 runs (101 atoms): 236 to 787 s each on 16 vCPUs (AMD EPYC, Intel Xeon).", "melt and quench of the insulator on the channel with PET-MAD, 10 runs (219 atoms): 1,237 to 3,216 s each on 16 vCPUs (AMD EPYC).", "r²SCAN relaxation of the stack in our DFT code, 10 runs (219 atoms): 175 to 739 s each on 16 vCPUs (AMD EPYC, Intel Xeon)."]}